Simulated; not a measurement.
{"formula": "Ti8FeCo2", "space_group": "C2/m", "property": "Mössbauer parameters", "of": {"nucleus": "57Fe"}, "method": {"name": "r²SCAN", "program": "dft", "known_error": "In our tests its isomer shifts missed 37 measured ones by 0.07 mm/s on average, and its splittings were typically a quarter off, but far more in FeSi, FeP and FeSe and where d orbitals are nearly degenerate."}, "notes": ["The parameters are for atoms at rest. Velocities are for the γ ray of 14.41 keV. The splitting has the sign of eQVzz, for the excited level's tabulated quadrupole moment Q of +160 mb (Stone, IAEA, INDC(NDS)-0833, 2021).", "The isomer shift is against α-iron, at room temperature, from the density at the nucleus by a straight line that is fitted to the measured shifts of 37 sites.", "The remaining notes are on the crystal's structure and ground state.", "r²SCAN puts the magnetic metals Cr, Fe and Co too low in energy beside many of their compounds, so one that has been made can seem unstable, most of all where that element is among its competing phases."], "structure": {"cell": {"a": 14.026, "b": 4.337, "c": 5.521, "beta": 100.25}, "sites": [["Ti", "4i", 0.0896, 0, 0.4451], ["Ti", "4i", 0.1671, 0, 0.9603], ["Ti", "4i", 0.3137, 0, 0.6849], ["Ti", "4i", 0.4652, 0, 0.2472], ["Fe", "2a", 0, 0, 0], ["Co", "4i", 0.2923, 0, 0.2714]], "relaxed_in": "r²SCAN", "starting_structure": "a calculated one from the Alexandria database"}, "values": {"sites": {"Fe": {"isomer_shift_mm_per_s": -0.47, "quadrupole_splitting_mm_per_s": 0.62, "Vzz_1e21_V_per_m2": 3.69, "asymmetry": 0.15, "Vzz_axis": "along a (towards a neighbouring Ti)"}}}, "ground_state": {"method": "r²SCAN", "program": "dft", "energy_above_hull_meV_per_atom": 80, "magnetic_order": "none"}, "notes_on_the_results": {"notes": ["By Löwdin's projections, Fe's d orbitals hold 7.02 electrons, and dxy + dx²−y² − (dxz + dyz)/2 − dz² is 0.00, with z along the axis of Vzz. These counts move charge from anions to cations, so they compare only between sites with like neighbours, and to about 0.03 electron. A positive imbalance makes Vzz more positive, but uneven p orbitals, which aren't counted, often outweigh it."]}, "run_times": {"this_property": ["r²SCAN single point with electric field gradients, 2 runs (11 atoms): 23 s (576 k-points) and 32 s (1,200 k-points) on 16 vCPUs (AMD EPYC).", "r²SCAN single point (11 atoms, 576 k-points): 31 s on 16 vCPUs (AMD EPYC).", "Together these used 23 vCPU-minutes."]}}